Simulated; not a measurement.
{"formula": "SrPt3Al5", "space_group": "Cmcm", "property": "relaxed structure and formation energy", "method": {"name": "r²SCAN", "program": "our DFT code", "known_error": "On alloys and other crystals with few anions or none in our tests, it missed measured formation enthalpies by 0.05 eV per atom and volumes by 1.5% on average. Its competing phases and elements may have used any of our builds. Put on one zero, their energies agreed within 0.13 meV per atom in nine of ten, but about one magnetic run in fifty ended in another state."}, "notes": ["A learned potential took the relaxation's first steps, and DFT finished it. No distortion of lower symmetry was looked for, except any that an order of spins or orbitals brings, so the crystal may be unstable against one.", "The values with spin–orbit coupling rest on a further run, with no atom moved. All the others leave it out. In our tests on six compounds, our DFT code and VASP differed by 0.01 eV per atom on average in the coupling's effect on the formation energy.", "The hull is built from a list of measured and predicted phases of these elements, in the same method. Most of those were relaxed by a learned potential and then loosely by DFT, which in a few left the potential's cell as it was.", "In our tests the cohesive energies of 22 transition metals missed by 0.4 eV per atom on average, and a compound carries its elements' errors in proportion.", "The states at the Fermi level are averaged over about 0.1 eV.", "A label such as Pt1 counts that element's sites, in the structure's order.", "The formation energy is relative to fcc Sr (ferromagnetic in r²SCAN, unlike the real metal; the moments lower that metal by about 8 meV per Sr atom), fcc Pt and fcc Al."], "structure": {"cell": {"a": 4.117, "b": 12.863, "c": 12.734}, "sites": [["Sr", "4c", 0, 0.1616, 0.25], ["Pt", "4c", 0, 0.8822, 0.25], ["Pt", "8f", 0, 0.3893, 0.5386], ["Al", "4a", 0, 0, 0], ["Al", "8f", 0, 0.2003, 0.563], ["Al", "8f", 0, 0.4424, 0.1488]], "relaxed_in": "r²SCAN", "before_relaxation": {"source": "a calculated one from the Alexandria database", "space_group": "Cmcm", "cell": {"a": 4.094, "b": 12.991, "c": 12.91}, "sites": [["Sr", "4c", 0, 0.1601, 0.25], ["Pt", "4c", 0, 0.8772, 0.25], ["Pt", "8f", 0, 0.3892, 0.5395], ["Al", "4a", 0, 0, 0], ["Al", "8f", 0, 0.2007, 0.564], ["Al", "8f", 0, 0.4419, 0.149]]}}, "values": {"formation_energy_eV_per_atom": -0.981, "energy_above_hull_meV_per_atom": 36, "cohesive_energy_eV_per_atom": 5.07, "band_gap_eV": 0.0, "states_at_fermi_level_per_eV_per_atom": 0.36, "unenhanced_sommerfeld_coefficient_mJ_per_K2_per_mol_of_atoms": 0.86, "density_g_per_cm3": 7.96, "volume_Å3_per_atom": 18.73, "magnetic_order": "none", "formation_energy_with_spin_orbit_eV_per_atom": -0.968, "band_gap_with_spin_orbit_eV": 0.0, "states_at_fermi_level_with_spin_orbit_per_eV_per_atom": 0.36, "dimensions_of_bonding": 3, "is_polar": false, "nearest_neighbours_Å": {"Pt–Al": 2.45, "Sr–Pt": 3.45}, "neighbours": {"Sr": "7 Pt (4 at 3.45, 2 at 3.51 and 1 at 3.59 Å), 14 Al at 3.61 to 4.02 Å and 2 Sr at 4.12 Å", "Pt1": "6 Al (4 at 2.55 and 2 at 2.61 Å) and 3 Sr (2 at 3.51 and 1 at 3.59 Å) [2 more Al at 3.53 Å]", "Pt2": "7 Al at 2.45 to 2.69 Å, 1 Pt at 3.01 Å and 2 Sr at 3.45 Å", "Al1": "4 Pt at 2.55 Å, 6 Al (2 at 2.70 and 4 at 2.89 Å) and 2 Sr at 3.80 Å [2 more Pt at 3.53 Å]", "Al2": "4 Pt (1 at 2.45, 1 at 2.61 and 2 at 2.69 Å), 5 Al (1 at 2.70, 2 at 2.91 and 2 at 2.97 Å) and 2 Sr at 3.61 Å", "Al3": "4 Pt (1 at 2.48, 2 at 2.55 and 1 at 2.58 Å), 5 Al (1 at 2.58, 2 at 2.89 and 2 at 2.97 Å) and 3 Sr (2 at 3.72 and 1 at 3.83 Å)"}, "lowest_mixture_of_other_formulas": [{"formula": "Sr2Pt9Al16", "space_group": "Immm", "share_of_atoms": 0.6, "formation_energy_eV_per_atom": -1.007, "structure_is_by_analogy": true}, {"formula": "Sr4Pt9Al13", "space_group": "P-6m2", "share_of_atoms": 0.347, "formation_energy_eV_per_atom": -1.025, "structure_is_by_analogy": true}, {"formula": "SrPtAl2", "space_group": "Cmcm", "share_of_atoms": 0.053, "formation_energy_eV_per_atom": -0.888, "structure_is_by_analogy": true}], "energy_above_that_mixture_meV_per_atom": 26}, "notes_on_the_results": {"notes": ["The crystal lies 36 meV per atom above another structure of this formula, one built by analogy with a form of CePt₃Al₅, in space group Pnma. That structure has a formation energy of −1.017 eV per atom and 17.7 Å³ per atom, and is listed with 36 atoms in its primitive cell. On its own mesh of k-points, that structure's gap is zero in r²SCAN.", "The relaxed crystal is itself among the listed phases, one from Alexandria.", "No lower state came from starting with parallel spins."]}, "run_times": {"relaxation_and_ground_state": ["The learned potential PET-MAD, first guess at the structure, which DFT may not use (18 atoms): 13 s on 4 vCPUs (AMD EPYC).", "Our DFT code, r²SCAN single point, 2 runs (18 atoms): 16 s (96 k-points, light settings) and 26 s (40 k-points, spin-polarised) on 4 vCPUs (AMD EPYC).", "Our DFT code, r²SCAN single point, 3 runs (18 atoms): from 11 s (96 k-points, spin-polarised, light settings) to 16 s (288 k-points) on 16 vCPUs (AMD EPYC), summing to 42 s.", "Our DFT code, r²SCAN relaxation, 2 runs (18 atoms, 5 steps): 13 s (108 k-points) and 25 s (288 k-points) on 16 vCPUs (AMD EPYC).", "Our DFT code, r²SCAN single point with band energies (18 atoms, 180 k-points, bands at 124 k-points): 22 s on 16 vCPUs (AMD EPYC).", "Our DFT code, r²SCAN single point with density of states (18 atoms, 96 k-points, 768-point k-mesh for the density of states): 16 s on 16 vCPUs (AMD EPYC).", "Our DFT code, r²SCAN+SOC single point with density of states (18 atoms, 96 k-points, 768-point k-mesh for the density of states): 61 s on 16 vCPUs (Intel Xeon).", "Together these used 51 vCPU-minutes."]}}